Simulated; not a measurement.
{"material": "amorphous Si₅₄Al₄₆ oxide", "family": "silicate glasses and oxynitrides", "design": {"base": "Si", "second": "Al", "second_percent": 46, "third": null, "third_percent": 0, "fourth": null, "fourth_percent": 0, "nitrogen": 0}, "nominal_atomic_percent": {"Al": 16.61, "O": 63.9, "Si": 19.49}, "method": "One cell of this glass, which learned potentials quenched from the melt and DFT then relaxed. One cell's values scatter about the glass's. Springs kept the hot anions from pairing. So fast a quench leaves more disorder than a real glass has, and the composition may really crystallise or unmix. VASP then calculated the cells in r²SCAN+rVV10 at one k-point, without spin. A cell counts as relaxed if no force is over 0.15 eV/Å. A learned potential proposes how the ions follow a strain or a field, and directions in which it slides are pinned. That can leave one cell's modulus a fifth too high. The moduli are Voigt's averages, an upper bound. Neighbours are counted within 1.32 times the cation's usual distance to its three nearest anions, and their means are over the cations. The mean bond length averages each kind of bond's median. The formation energy is from the elements' crystals and molecules, whose runs had their own cutoff and k-meshes, with no correction. The electrons' responses are plain r²SCAN's. The spectrum is of independent electrons on a finer mesh, with the empty bands raised by HSE06's shift. Tauc's line is fitted where α is 30,000 to 200,000 per cm, and no gap is given where it ends well below the cells' lowest transitions. The index is at 633 nm, from ε∞ in a finite field, with that spectrum's dispersion.", "check_against_measurements": {"summary": "Against measurements on dense films and bulk glasses of oxides and oxynitrides, this method's mean error, and its root-mean-square error in a change, were: density 1% low and 5% (45 cases); Young's modulus 18% low and 21% (29 cases); index 1% high and 3% (34 cases); dielectric constant κ 3% low and 37% (76 cases); Tauc gap 13% low and 23% (31 cases, and 1 with no value). Over amorphous materials of all sorts, they were 1% high and 2% for 50 bond lengths, and 1% high and 13% for 53 coordination numbers. No formation energy or thermal conductivity was compared.", "properties": {"density": {"bar": "met", "least_change_taken_as_resolved": "12%"}, "Young's modulus": {"bar": "missed, with an error in a change of 21% (23% among films), against a bar of 11% and 64% for predicting no change", "least_change_taken_as_resolved": "26%"}, "refractive index": {"bar": "missed, with an error in a change of 4.1% among films, against a bar of 3.5% and 19% for predicting no change", "least_change_taken_as_resolved": "7%"}, "dielectric constant κ": {"bar": "missed, with an error in a change of 37% (45% among films), against a bar of 15% and 90% for predicting no change", "least_change_taken_as_resolved": "57%"}, "Tauc gap": {"bar": "missed, with an error in a change of 23%, against a bar of 9% and 39% for predicting no change", "least_change_taken_as_resolved": "26%"}, "mean bond length": {"bar": "missed, with an error in a change of 2.7% among films, against a bar of 2% and 22% for predicting no change", "least_change_taken_as_resolved": "4%"}, "mean coordination number": {"bar": "missed, with an error in a change of 13% (15% among films), against a bar of 10% and 69% for predicting no change", "least_change_taken_as_resolved": "17%"}}}, "atoms_in_the_cell": {"Al": 16, "O": 62, "Si": 19}, "density_g_per_cm3": 2.515, "youngs_modulus_gpa": 72.193, "mean_coordination": 4.2, "mean_bond_length_angstrom": 1.707, "formation_energy_ev_per_atom": -3.024, "static_dielectric_constant": 5.395, "refractive_index": 1.536, "tauc_gap_ev": 6.266, "bulk_modulus_gpa": 50.192, "shear_modulus_gpa": 28.642, "electronic_dielectric_constant": 2.331, "hse06_gap_between_levels_at_gamma_ev": 5.811, "failures": [], "structure_from_the_learned_potential": {"cubic_cell_side_angstrom": 10.914, "positions_angstrom": {"Al": [[1.777, 3.787, 5.617], [2.492, 10.595, 1.797], [3.722, 2.736, 1.134], [6.212, 3.809, 10.896], [1.037, 3.475, 2.847], [4.71, 8.302, 2.205], [3.917, 6.857, 7.89], [8.254, 7.196, 3.669], [3.212, 8.95, 6.498], [7.929, 9.63, 4.717], [1.602, 0.475, 4.792], [5.719, 7.898, 5.249], [4.205, 5.695, 1.178], [7.354, 6.036, 0.969], [8.855, 3.492, 10.221], [3.674, 2.34, 4.161]], "O": [[9.847, 3.999, 8.926], [1.198, 7.133, 2.935], [7.947, 9.95, 0.34], [3.019, 1.129, 1.093], [3.101, 4.504, 0.56], [0.094, 6.191, 8.035], [8.091, 2.047, 7.205], [4.082, 9.939, 2.577], [3.412, 7.235, 1.581], [3.351, 9.035, 4.794], [5.601, 3.031, 1.549], [5.546, 8.331, 0.716], [2.813, 3.013, 2.753], [5.308, 1.798, 3.747], [6.178, 3.865, 6.839], [3.639, 9.534, 10.122], [3.694, 3.672, 5.446], [2.301, 7.662, 7.433], [0.677, 4.294, 1.343], [7.908, 4.479, 0.428], [5.562, 1.725, 8.065], [5.325, 7.417, 3.571], [9.587, 0.413, 2.149], [1.376, 10.351, 6.162], [7.888, 10.542, 6.18], [10.443, 2.647, 2.959], [8.39, 7.362, 0.677], [1.072, 4.774, 4.222], [1.35, 6.593, 0.297], [4.394, 7.152, 9.498], [4.711, 2.921, 10.323], [5.82, 9.773, 4.67], [9.759, 6.387, 3.817], [3.398, 0.584, 4.565], [7.529, 7.871, 5.154], [3.366, 1.07, 9.338], [1.085, 10.701, 3.181], [9.345, 2.297, 0.433], [5.732, 5.535, 0.338], [9.698, 9.84, 4.317], [8.05, 0.024, 8.836], [5.474, 5.809, 5.279], [7.19, 3.288, 9.356], [1.342, 10.372, 8.811], [7.179, 6.09, 2.769], [7.823, 2.174, 2.667], [7.845, 8.781, 2.832], [1.621, 2.229, 4.852], [4.718, 7.896, 6.7], [4.502, 5.169, 2.78], [1.374, 4.521, 9.6], [3.975, 5.231, 7.398], [0.976, 3.955, 7.087], [10.142, 8.983, 1.786], [5.931, 0.577, 10.368], [3.669, 10.178, 7.572], [6.214, 9.132, 9.331], [10.157, 0.395, 7.397], [10.772, 8.693, 7.425], [1.784, 9.147, 1.184], [0.735, 6.966, 5.55], [6.468, 4.067, 3.912]], "Si": [[0.303, 4.607, 8.387], [4.89, 1.519, 9.522], [4.87, 4.595, 6.245], [4.322, 10.187, 4.205], [6.791, 2.749, 7.831], [4.936, 8.523, 10.137], [7.064, 10.368, 9.96], [8.563, 8.822, 1.322], [0.41, 6.33, 4.098], [0.685, 7.345, 7.118], [6.368, 2.748, 2.997], [2.963, 10.476, 8.967], [9.319, 1.996, 2.016], [1.783, 7.594, 1.494], [0.415, 10.222, 7.476], [8.525, 0.472, 7.351], [1.541, 4.967, 0.208], [5.784, 5.568, 3.626], [10.385, 10.177, 2.903]]}}, "structure_relaxed_by_dft": {"cubic_cell_side_angstrom": 10.892, "positions_angstrom": {"Al": [[1.771, 3.77, 5.609], [2.5, 10.579, 1.789], [3.718, 2.74, 1.133], [6.207, 3.799, 10.871], [1.038, 3.472, 2.838], [4.715, 8.295, 2.198], [3.883, 6.856, 7.882], [8.241, 7.172, 3.657], [3.172, 8.953, 6.48], [7.915, 9.595, 4.703], [1.605, 0.455, 4.792], [5.704, 7.867, 5.259], [4.203, 5.69, 1.158], [7.355, 6.016, 0.962], [8.841, 3.457, 10.212], [3.656, 2.331, 4.16]], "O": [[9.822, 3.968, 8.915], [1.226, 7.118, 2.936], [7.942, 9.94, 0.328], [3.028, 1.131, 1.082], [3.093, 4.496, 0.556], [0.073, 6.174, 8.031], [8.072, 2.059, 7.164], [4.084, 9.925, 2.57], [3.422, 7.233, 1.562], [3.344, 9.008, 4.775], [5.591, 3.032, 1.548], [5.556, 8.326, 0.714], [2.805, 3.009, 2.748], [5.293, 1.799, 3.75], [6.163, 3.889, 6.841], [3.642, 9.534, 10.116], [3.683, 3.667, 5.434], [2.273, 7.658, 7.426], [0.665, 4.292, 1.342], [7.907, 4.457, 0.435], [5.541, 1.728, 8.032], [5.314, 7.402, 3.566], [9.549, 0.394, 2.196], [1.397, 10.293, 6.159], [7.88, 10.537, 6.143], [10.435, 2.631, 2.966], [8.377, 7.347, 0.664], [1.075, 4.759, 4.214], [1.347, 6.586, 0.291], [4.372, 7.142, 9.49], [4.703, 2.93, 10.298], [5.821, 9.748, 4.662], [9.748, 6.369, 3.781], [3.396, 0.576, 4.565], [7.514, 7.843, 5.141], [3.344, 1.088, 9.31], [1.092, 10.669, 3.183], [9.329, 2.257, 0.442], [5.733, 5.526, 0.33], [9.7, 9.767, 4.331], [8.044, 0.036, 8.802], [5.451, 5.812, 5.274], [7.182, 3.262, 9.342], [1.336, 10.346, 8.8], [7.163, 6.077, 2.755], [7.81, 2.176, 2.679], [7.832, 8.767, 2.824], [1.627, 2.206, 4.86], [4.684, 7.888, 6.692], [4.479, 5.165, 2.764], [1.371, 4.508, 9.579], [3.936, 5.229, 7.386], [0.961, 3.941, 7.068], [10.133, 8.958, 1.779], [5.924, 0.586, 10.339], [3.67, 10.161, 7.564], [6.203, 9.119, 9.292], [10.149, 0.413, 7.36], [10.719, 8.678, 7.417], [1.783, 9.139, 1.18], [0.723, 6.956, 5.543], [6.444, 4.073, 3.914]], "Si": [[0.293, 4.588, 8.371], [4.873, 1.527, 9.497], [4.845, 4.597, 6.24], [4.323, 10.164, 4.2], [6.776, 2.751, 7.809], [4.933, 8.513, 10.117], [7.057, 10.355, 9.925], [8.552, 8.808, 1.309], [0.419, 6.315, 4.088], [0.66, 7.33, 7.113], [6.354, 2.748, 3.0], [2.956, 10.463, 8.955], [9.303, 1.978, 2.031], [1.793, 7.586, 1.487], [0.408, 10.198, 7.467], [8.515, 0.487, 7.316], [1.534, 4.96, 0.206], [5.757, 5.575, 3.616], [10.375, 10.134, 2.916]]}}, "run_times": ["melt and quench on the learned potential PET-MAD-S 1.6, 3 runs (97 atoms): 6,291 to 6,544 s each on 4 vCPUs (AMD EPYC).", "r²SCAN+rVV10 relaxation in VASP, 6 runs (97 atoms): 187 to 283 s each on 16 vCPUs (AMD EPYC, Intel Xeon).", "r²SCAN response to a field in VASP, 4 runs (97 atoms): 554 to 899 s each on 16 vCPUs (AMD EPYC, Intel Xeon).", "r²SCAN+rVV10 force constants in VASP, 4 runs (97 atoms): 357 to 645 s each on 16 vCPUs (AMD EPYC, Intel Xeon).", "r²SCAN+rVV10 elastic constants in VASP, 6 runs (97 atoms): 476 to 868 s each on 16 vCPUs (AMD EPYC, Intel Xeon).", "HSE06 levels in VASP, 4 runs (97 atoms): 97 to 128 s each on 16 vCPUs (AMD EPYC).", "r²SCAN optical spectrum in VASP, 4 runs (97 atoms): 297 to 627 s each on 16 vCPUs (AMD EPYC, Intel Xeon).", "melt and quench on the learned potential PET-MAD-S 1.6 (with VASP's single points, to correct its pressure), 3 runs (97 atoms): 6,417 to 6,493 s each on 4 vCPUs (AMD EPYC).", "r²SCAN response to a field in VASP (again, by damped steps, as the Born charges had missed their sum rule), 2 runs (97 atoms): 1,303 to 1,658 s each on 16 vCPUs (AMD EPYC)."]}